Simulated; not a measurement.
{"formula": "AlTi3N4", "space_group": "Pm-3m", "property": "dilute substitutional solute", "of": {"solute": "Si"}, "method": {"name": "r²SCAN supercell, relaxed in a fixed cell and corrected for its strain", "program": "dft", "known_error": "In pure non-magnetic metals, plain r²SCAN missed 22 measured heats of solution by 0.13 eV on average and up to 0.5, 32 changes of volume by 0.6 Å³ and up to 3.8, with transition metals' the worst, and 18 bindings with a vacancy by 0.07 eV and up to 0.2, and all three heats at saturation were 0.3 to 0.7 eV too high; no compound was checked."}, "notes": ["One atom of Si took the place of one of Ti or Al or N in a supercell of 72 atoms that repeats every 9.4 Å, and the atoms were relaxed in the fixed cell. Each of four unlike sites was calculated.", "An element's sites are numbered in the order in which the structure lists them."], "structure": {"cell": {"a": 4.201}, "sites": [["Al", "1a", 0, 0, 0], ["Ti", "3c", 0, 0.5, 0.5], ["N", "1b", 0.5, 0.5, 0.5], ["N", "3d", 0.5, 0, 0]], "relaxed_in": "r²SCAN", "starting_structure": "an ordered model of a disordered alloy, made by putting other elements into a structure from the Materials Project or the Crystallography Open Database and relaxing it with the learned potential PET-OMat"}, "values": {"replaces": "Ti", "heat_of_solution_from_its_element_eV": 0.51, "chemical_potential_of_the_replaced_atom_for_that_heat_from_its_element_eV": -2.86, "heat_of_solution_at_saturation_eV": 1.73, "change_of_volume_Å3_per_solute_atom": -3.2, "strongest_binding_with_a_neighbouring_vacancy_that_is_not_rare_at_that_chemical_potential_eV": -0.22, "that_vacancy_is_of": "Al"}, "ground_state": {"method": "r²SCAN", "program": "dft", "energy_above_hull_meV_per_atom": 169, "magnetic_order": "none"}, "notes_on_the_results": {"notes": ["Its heat of solution on Ti is 0.51 eV, counted from Si (space group Fd-3m). By these energies the host lies above a mixture of other phases, and so can't grow in equilibrium. The conditions that those would set stand in for its growth, and of them the one that favours the solute most is taken, with a chemical potential, counted from the element at 0 K, of −2.86 eV for Ti, in equilibrium with N₂ gas at 1000 K and 1 bar and solid TiN from the Materials Project. The heat would be 1.21 eV on Al, 4.34 eV on N1 and 4.65 eV on N2, in the growth that favours each. So those differences needn't be site preferences. The Si prefers the site of Ti to that of Al by 0.70 eV where the host is grown poorest in Ti or Al or N. At saturation the heat on Ti is 1.73 eV, with chemical potentials, counted from the elements at 0 K, of 0.00 eV for Si and −1.64 eV for Ti, in equilibrium with elemental Si, solid TiN from the Materials Project and solid Si₃N₄ from the Materials Project. The higher the heat at saturation, the less dissolves. The host lies 169 meV per atom above its competing phases of other formulas, and is taken as level with them for the chemical potentials, which is a convention: setting them by the host and some of those phases could move a heat by many times that much.", "With the Si on Ti, relaxing moves the nearest atoms: 6 N by 0.16 Å inwards on average. The Si stays on the site, and as nearest neighbours has 6 N at 1.90 to 1.96 Å. By the cell's stress and the host's bulk modulus, each atom of Si would shrink the crystal by 3.2 Å³, or 34% of a mean atom's volume. This state has no moments, and no run started with one on the solute.", "On Al the Si would change the volume by +0.2 Å³, and has 6 N at 2.00 Å. On N1 it would change the volume by +13.1 Å³, and has 6 Ti at 2.26 Å. On N2 it would change the volume by +14.3 Å³, and has 4 Ti at 2.25 Å and 2 Al at 2.27 Å.", "Its binding energy with a vacancy of Al at 2.97 Å is −0.22 eV, so they repel. There the Si, which is on Ti, moves 0.09 Å towards the empty site. With other neighbours it is 0.09 eV for Ti at 2.97 Å, −0.34 eV for N2 at 2.10 Å and −0.46 eV for N1 at 2.10 Å. Each is counted from the solute and the vacancy in cells of their own, with every cell corrected for its strain. A lone vacancy takes −3.48 eV on Al, −0.58 eV on Ti, 1.59 eV on N1 and 2.05 eV on N2, in the growth for which the heat of solution is given. With a cost under zero, by these energies the host would lose many such atoms in that growth, and a vacancy is rare only by comparison. The vacancies' order may differ at other chemical potentials. No other form of a vacancy was sought, such as one in which another element's atom has moved in or two neighbours have bonded, and that can be much cheaper. A kind that takes over 0.3 eV more than the cheapest is rare, and its binding doesn't count.", "No site between the atoms was calculated. Each cell without a vacancy was relaxed again after the Si had been pushed 0.3 Å off its place, so that no symmetry could hold it. That gained no more than 0.02 eV. The cells with a vacancy kept their starting symmetry. A lower form may still have been missed. Zero-point motion and the entropy of vibrations are left out."]}, "run_times": {"this_property": ["Choice of a supercell: 2 s on 16 vCPUs (AMD EPYC).", "r²SCAN single point, 3 runs: from 44 s (8 atoms, 1,944 k-points) to 5.8 min (71 atoms, 3×3×3 k-mesh, spin-polarised) on 4 vCPUs, summing to 8.3 min.", "r²SCAN single point, 24 runs: from 16 s (8 atoms, 1,944 k-points) to 5.8 min (71 atoms, 6×6×6 k-mesh) on 16 vCPUs, summing to 47 min.", "r²SCAN relaxation in a fixed cell, 26 runs (3×3×3 k-mesh): from 20 s (72 atoms, 4 steps) to 5.5 min (72 atoms, 7 steps) on 16 vCPUs, summing to 29 min.", "r²SCAN relaxation in a fixed cell, 2 runs (3×3×3 k-mesh): 2.0 min (72 atoms, 5 steps) and 2.7 min (71 atoms, 7 steps) on 4 vCPUs (Intel Xeon).", "Together these used 21 vCPU-hours.", "Its runs, timed or not, include those on the perfect crystal, but not any shared ones behind its elements' energies and its competing phases."]}}